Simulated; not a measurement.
{"formula": "RbSnF5", "space_group": "C2/c", "property": "relaxed structure and formation energy", "method": {"name": "r²SCAN", "program": "dft", "known_error": "On oxides and halides in our tests, it missed measured formation enthalpies by 0.07 eV per atom and volumes by 1% on average. Its competing phases and elements may have used any of our builds. Put on one zero, their energies agreed within 0.13 meV per atom in nine of ten, but about one magnetic run in fifty ended in another state."}, "notes": ["A learned potential took the relaxation's first steps, and DFT finished it. No distortion of lower symmetry was looked for, except any that an order of spins or orbitals brings, so the crystal may be unstable against one.", "The values with spin–orbit coupling rest on a further run, with no atom moved. All the others leave it out.", "The hull is built from a list of measured and predicted phases of these elements, in the same method. Most of those were relaxed by a learned potential and then loosely by DFT, which in a few left the potential's cell as it was.", "A label such as F1 counts that element's sites, in the structure's order.", "The formation energy is relative to bcc Rb, grey Sn and F₂ molecules.", "The gap of a halide in r²SCAN is typically 25 to 35% too narrow, by our tests."], "structure": {"cell": {"a": 10.136, "b": 7.696, "c": 8.196, "beta": 113.09}, "sites": [["Rb", "4e", 0, 0.474, 0.25], ["Sn", "4a", 0, 0, 0], ["F", "4e", 0, 0.0405, 0.25], ["F", "8f", 0.0099, 0.2515, 0.9775], ["F", "8f", 0.2065, 0.0131, 0.6017]], "relaxed_in": "r²SCAN", "before_relaxation": {"source": "a calculated one from the Alexandria database", "space_group": "C2/c", "cell": {"a": 10.22, "b": 7.77, "c": 8.366, "beta": 112.85}, "sites": [["Rb", "4e", 0, 0.4784, 0.25], ["Sn", "4a", 0, 0, 0], ["F", "4e", 0, 0.0352, 0.25], ["F", "8f", 0.0138, 0.2533, 0.984], ["F", "8f", 0.2073, 0.0182, 0.6002]]}}, "values": {"formation_energy_eV_per_atom": -2.862, "energy_above_hull_meV_per_atom": 18, "cohesive_energy_eV_per_atom": 4.06, "band_gap_eV": 5.81, "gap_is_direct": true, "least_direct_gap_eV": 5.81, "density_g_per_cm3": 3.38, "volume_Å3_per_atom": 21.0, "magnetic_order": "none", "formation_energy_with_spin_orbit_eV_per_atom": -2.859, "band_gap_with_spin_orbit_eV": 5.82, "least_direct_gap_with_spin_orbit_eV": 5.82, "dimensions_of_bonding": 3, "is_polar": false, "nearest_neighbours_Å": {"Sn–F": 1.93, "Rb–F": 2.74}, "neighbours": {"Rb": "7 F (6 at 2.74 to 2.85 and 1 at 3.34 Å) [distorted RbF₇ pentagonal bipyramid]", "Sn": "6 F (2 at 1.93, 2 at 1.95 and 2 at 2.07 Å) [SnF₆ octahedron]", "F1": "2 Sn at 2.07 Å (163° apart) and 1 Rb at 3.34 Å", "F2": "1 Sn at 1.95 Å and 2 Rb at 2.79 and 2.85 Å", "F3": "1 Sn at 1.93 Å and 1 Rb at 2.74 Å"}, "lowest_mixture_of_other_formulas": [{"formula": "Rb2SnF6", "space_group": "P-3m1", "share_of_atoms": 0.643, "formation_energy_eV_per_atom": -3.0, "structure_is_from": "the Materials Project"}, {"formula": "SnF4", "space_group": "I4/mmm", "share_of_atoms": 0.357, "formation_energy_eV_per_atom": -2.623, "structure_is_from": "the Materials Project"}], "energy_above_that_mixture_meV_per_atom": 3}, "notes_on_the_results": {"notes": ["Through its 6 F, Sn shares corners with 2 Sn (Sn–F–Sn 163°). That count leaves out Rb.", "The crystal lies 18 meV per atom above another structure of this formula, one built by analogy with a form of RbIrF₅, in space group C2/c too but 16% smaller in volume. That structure has a formation energy of −2.880 eV per atom and 17.7 Å³ per atom, and is listed with 14 atoms in its primitive cell. On its own mesh of k-points, that structure's gap is 5.7 eV in r²SCAN.", "The relaxed crystal is itself among the listed phases, one from Alexandria.", "No moments survive from a start with parallel spins.", "The band gap is direct, at Γ."]}, "run_times": {"relaxation_and_ground_state": ["The learned potential PET-MAD, first guess at the structure, which DFT may not use (14 atoms): 17 s on 4 vCPUs (Intel Xeon).", "r²SCAN single point, 3 runs (14 atoms): from 9 s (18 k-points) to 20 s (144 k-points) on 4 vCPUs, summing to 39 s.", "r²SCAN relaxation (14 atoms, 36 k-points, 6 steps): 12 s on 4 vCPUs (Intel Xeon 6975P-C).", "r²SCAN single point with band energies, 2 runs (14 atoms, 36 k-points): 5 s (bands at 5 k-points) and 21 s (bands at 77 k-points) on 4 vCPUs.", "r²SCAN+SOC single point with band energies (14 atoms, 18 k-points, bands at 11 k-points): 17 s on 4 vCPUs (Intel Xeon 6975P-C).", "Together these used 7.4 vCPU-minutes."]}}